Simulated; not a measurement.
{"material": "amorphous SiO₂/largely crystalline HfO₂ with an oxide layer of 75% Y and 25% Nb", "family": "dipole layers between amorphous silica and largely crystalline hafnia", "design": {"dopant": "Nb", "codopant": "Y", "share": 75}, "added_cations_1e14_per_cm2": {"Nb": 1.81, "Y": 5.44}, "method": "Learned potentials made this structure. NEP89 quenched the two films, and PET-MAD relaxed them, and then, with every mass set to 25 u, melted the middle of the stack at 5000 K, held it at 3200 K for 4.5 ps, cooled it to 1400 K in 9 ps and then to 100 K, and relaxed it. r²SCAN at 500 eV (PAW, Γ point, dipole correction) then relaxed it for up to 12 steps, towards 0.12 eV/Å. Atoms tagged 0 stayed where the potentials put them, and those tagged 2 moved as one body. The undoped stacks' and crystalline oxides' values were calculated beforehand in the DFT code, with the same PAW files. A threshold shift is the vacuum step of a blank, which is the same stack with a layer of HfO₂, less this stack's.", "check_against_measurements": "This method missed its check: for six elements, differences between mean shifts were 0.32 V off, where 0.25 was allowed and predicting no change gives 0.44. That supports a large change's direction, and not its size. The other quantities are unchecked. No measured shift was compared for Nb. Measured with Y alone, in other stacks: −0.14 V for 0.1 nm of its oxide, and −0.22 V for 0.7 nm (Zheng et al., IEEE Transactions on Electron Devices, 2022).", "limits": "There is no silicon channel, gate metal or fixed charge, and the layer was put at the interface by hand. The potentials have no explicit long-range electrostatics. PET-MAD's energies favour large dipoles more than r²SCAN's do, so it probably exaggerates differences between layers. The slab's free faces can set its gap. The melt's height is fixed by an assumed volume for each oxide, which the added thickness mostly repeats.", "note": "This is one small glass. Its step scatters from glass to glass by 0.6 to 1.2 V, depending on the layer, so only the mean of many is a prediction. A state's shares are as the DFT code divides it among the atoms, and another division would give other shares.", "zero_of_the_shifts": "The blank only adds HfO₂ to HfO₂, which should shift nothing, yet its vacuum step lies 0.26 ± 0.05 V from that of the stack with no layer, for an unknown cause. So the zero of these shifts is unsure by about that much, and those from the blank were mostly more negative than the measured ones.", "threshold_shift_of_all_cells_V": {"mean": -0.374, "standard_error": 0.071, "cells": 128, "mean_from_the_stack_with_no_layer": -0.109}, "r2SCAN": {"vacuum_step_hafnia_less_silica_eV": -1.616, "slab_gap_eV": 3.502, "highest_filled_state_shares": {"Si": 0.0, "O": 0.96, "Hf": 0.04, "Nb": 0.0, "Y": 0.0}, "lowest_empty_state_shares": {"Si": 0.01, "O": 0.35, "Hf": 0.04, "Nb": 0.59, "Y": 0.01}, "threshold_shift_V": -0.689, "largest_force_left_eV_per_angstrom": 0.111, "dopants": {"Nb": {"effective_coordination_number": 4.28, "oxygen_bond_angstrom": 1.901, "share_of_its_oxygens_on_Si": 0.25, "share_of_its_oxygens_on_Hf": 0.5}, "Y": {"effective_coordination_number": 5.64, "oxygen_bond_angstrom": 2.304, "share_of_its_oxygens_on_Si": 0.56, "share_of_its_oxygens_on_Hf": 0.59}}, "Si_O_Si_bridges": 37, "oxygens_on_one_Si": 22, "O_O_bonds": 0}, "structure_from_the_learned_potentials": {"cell_angstrom": [10.5, 10.5, 29.0], "elements": "Si O Si Si Si O O Si O O Si O O O O O Si O Si O O O O Si O Si Si O O O O Si O O O Si Si Si O O O Si Si Si Si O Si O O O O O O Si O O Si O O O O O O O O O Si O O Si O O Hf Hf O O O O Hf O Hf O O O O O O O Hf O O O O Hf Hf O O O Hf Hf O O Hf Hf O O O Hf O O O O O O O Hf Hf O Hf O O O O O O O O Hf O Hf O Hf Hf O O Hf O Hf O Hf O Hf Hf O O O O O O O Nb O O Y O Y Y O Y Y O Y O O O Nb", "tags": "0001010000011000011101010110001101000011101101101010110000110100111010112122212111221112112122221221222122112211222122111122111212112112212211111111111111111111111111", "positions_angstrom": [[4.517, 4.554, 6.044], [3.075, 4.313, 6.737], [4.161, 9.939, 6.061], [5.306, 8.416, 12.402], [8.043, 7.101, 6.127], [4.33, 0.78, 10.083], [4.951, 3.144, 5.387], [3.866, 0.668, 8.542], [1.1, 3.578, 8.404], [8.564, 9.489, 8.492], [5.426, 1.963, 6.404], [0.814, 1.446, 13.398], [3.636, 9.706, 16.067], [9.339, 2.092, 8.132], [1.422, 2.11, 6.297], [8.844, 5.83, 5.53], [1.598, 0.598, 6.877], [9.393, 0.655, 10.73], [5.66, 0.638, 10.998], [6.91, 0.297, 10.058], [9.036, 8.365, 6.189], [3.012, 2.458, 15.016], [6.899, 2.22, 6.97], [1.271, 1.51, 17.292], [2.257, 0.732, 8.356], [4.586, 6.038, 10.796], [8.41, 10.095, 10.029], [7.51, 6.721, 7.624], [4.508, 1.939, 7.758], [8.569, 0.456, 6.235], [0.064, 7.122, 10.678], [9.299, 7.583, 11.538], [5.689, 4.797, 7.151], [6.666, 7.704, 12.737], [2.621, 10.382, 5.842], [6.006, 6.187, 7.923], [9.541, 4.578, 6.246], [8.461, 1.982, 6.751], [3.157, 5.376, 10.609], [5.617, 6.031, 9.514], [8.354, 8.703, 10.882], [9.264, 9.726, 7.025], [2.071, 1.331, 14.375], [2.446, 5.621, 16.569], [1.624, 3.633, 6.851], [4.195, 10.397, 19.74], [0.307, 4.769, 14.512], [5.227, 0.574, 5.589], [4.409, 7.595, 11.334], [0.638, 4.596, 5.986], [5.69, 0.285, 14.846], [5.017, 7.252, 7.202], [6.048, 6.26, 14.864], [0.548, 7.47, 13.819], [9.304, 4.631, 7.879], [4.519, 5.859, 5.053], [5.155, 7.275, 5.576], [0.322, 10.137, 7.07], [1.763, 4.932, 15.239], [4.442, 8.494, 13.859], [6.736, 7.377, 5.192], [2.36, 2.696, 17.531], [4.384, 8.617, 5.154], [4.37, 9.854, 7.7], [8.597, 6.201, 12.049], [10.022, 3.648, 10.366], [4.271, 9.988, 14.629], [8.979, 3.137, 5.729], [0.896, 8.692, 14.833], [10.008, 3.449, 8.764], [5.911, 1.86, 12.078], [1.229, 0.749, 15.788], [3.651, 2.823, 22.427], [4.322, 2.956, 16.539], [8.894, 1.412, 21.942], [3.653, 1.45, 23.901], [1.904, 3.941, 22.125], [5.493, 6.689, 18.677], [0.152, 2.826, 22.422], [7.838, 9.118, 15.868], [8.897, 5.612, 19.9], [7.179, 8.515, 20.273], [5.399, 1.412, 21.941], [3.649, 6.71, 23.872], [10.284, 1.96, 17.715], [8.683, 7.039, 18.504], [7.795, 1.891, 16.244], [1.906, 9.197, 22.113], [5.267, 5.095, 19.822], [5.25, 1.326, 17.544], [7.151, 4.271, 23.946], [1.922, 0.273, 18.123], [3.648, 4.268, 23.947], [0.154, 8.081, 22.393], [5.399, 5.419, 23.511], [8.9, 3.938, 22.13], [5.645, 3.03, 15.017], [3.657, 9.506, 23.931], [8.904, 0.156, 23.519], [1.859, 6.696, 19.764], [5.399, 3.938, 22.135], [0.153, 4.271, 23.94], [7.154, 8.077, 22.397], [1.843, 9.056, 16.636], [0.15, 6.71, 23.865], [5.397, 6.666, 21.919], [1.8, 6.754, 13.1], [9.098, 1.67, 19.699], [5.408, 9.195, 22.116], [1.903, 6.67, 21.915], [2.092, 8.305, 18.448], [2.678, 7.152, 16.054], [7.148, 1.452, 23.902], [0.155, 9.508, 23.931], [0.153, 1.452, 23.892], [9.306, 9.042, 18.89], [3.655, 8.078, 22.395], [7.148, 6.711, 23.874], [5.226, 1.712, 19.608], [3.679, 2.675, 20.354], [7.12, 2.171, 20.21], [7.681, 3.658, 13.253], [8.895, 6.667, 21.916], [7.158, 9.507, 23.936], [3.29, 5.326, 20.117], [5.921, 8.993, 17.686], [0.368, 8.137, 20.248], [1.903, 5.419, 23.504], [7.124, 5.054, 20.446], [7.148, 2.824, 22.428], [10.4, 0.013, 19.841], [6.999, 5.751, 13.139], [8.901, 5.418, 23.506], [8.853, 3.763, 18.744], [8.325, 1.042, 13.696], [5.406, 0.156, 23.52], [1.907, 1.414, 21.94], [6.74, 0.089, 16.787], [8.904, 9.196, 22.114], [1.907, 0.156, 23.517], [5.39, 9.947, 12.034], [2.033, 9.806, 19.895], [5.367, 8.598, 19.551], [3.442, 8.099, 20.363], [10.17, 6.286, 14.586], [0.379, 4.211, 13.01], [9.904, 8.309, 12.961], [1.724, 5.498, 17.973], [7.712, 4.913, 16.596], [0.16, 2.666, 20.382], [6.744, 2.125, 13.787], [5.145, 3.632, 18.466], [0.378, 5.356, 20.119], [1.071, 5.353, 11.161], [5.278, 5.369, 12.186], [9.716, 2.254, 12.159], [3.856, 6.277, 14.26], [3.931, 4.974, 16.353], [1.863, 3.668, 19.55], [6.91, 7.056, 16.812], [10.283, 9.246, 17.177], [9.546, 9.988, 14.887], [8.084, 0.16, 18.463], [10.001, 3.756, 15.495], [3.119, 0.239, 13.762], [8.704, 3.44, 16.857]]}, "structure_after_r2SCAN": {"cell_angstrom": [10.5, 10.5, 29.0], "elements": "Si O Si Si Si O O Si O O Si O O O O O Si O Si O O O O Si O Si Si O O O O Si O O O Si Si Si O O O Si Si Si Si O Si O O O O O O Si O O Si O O O O O O O O O Si O O Si O O Hf Hf O O O O Hf O Hf O O O O O O O Hf O O O O Hf Hf O O O Hf Hf O O Hf Hf O O O Hf O O O O O O O Hf Hf O Hf O O O O O O O O Hf O Hf O Hf Hf O O Hf O Hf O Hf O Hf Hf O O O O O O O Nb O O Y O Y Y O Y Y O Y O O O Nb", "tags": "0001010000011000011101010110001101000011101101101010110000110100111010112122212111221112112122221221222122112211222122111122111212112112212211111111111111111111111111", "positions_angstrom": [[4.517, 4.554, 6.044], [3.075, 4.313, 6.737], [4.161, 9.939, 6.061], [5.296, 8.006, 12.276], [8.043, 7.101, 6.127], [4.339, 0.72, 10.073], [4.951, 3.144, 5.387], [3.866, 0.668, 8.542], [1.1, 3.578, 8.404], [8.564, 9.489, 8.492], [5.426, 1.963, 6.404], [0.936, 1.14, 13.102], [3.661, 9.393, 15.885], [9.339, 2.092, 8.132], [1.422, 2.11, 6.297], [8.844, 5.83, 5.53], [1.598, 0.598, 6.877], [9.456, 0.42, 10.696], [5.628, 0.342, 10.968], [6.934, 0.108, 10.09], [9.036, 8.365, 6.189], [3.106, 2.022, 14.755], [6.899, 2.22, 6.97], [1.252, 1.043, 16.976], [2.257, 0.732, 8.356], [4.601, 5.618, 10.696], [8.426, 9.908, 10.046], [7.51, 6.721, 7.624], [4.508, 1.939, 7.758], [8.569, 0.456, 6.235], [0.088, 6.828, 10.453], [9.32, 7.251, 11.323], [5.689, 4.797, 7.151], [6.663, 7.266, 12.474], [2.621, 10.382, 5.842], [6.006, 6.187, 7.923], [9.541, 4.578, 6.246], [8.461, 1.982, 6.751], [3.224, 4.921, 10.376], [5.653, 5.978, 9.496], [8.392, 8.447, 10.781], [9.264, 9.726, 7.025], [2.141, 0.926, 14.097], [2.56, 5.218, 16.301], [1.624, 3.633, 6.851], [4.107, 9.854, 19.424], [0.425, 4.39, 14.313], [5.227, 0.574, 5.589], [4.241, 7.028, 11.509], [0.638, 4.596, 5.986], [5.744, -0.106, 14.617], [5.017, 7.252, 7.202], [6.065, 5.791, 14.571], [0.608, 7.074, 13.589], [9.304, 4.631, 7.879], [4.519, 5.859, 5.053], [5.155, 7.275, 5.576], [0.322, 10.137, 7.07], [1.93, 4.556, 14.926], [4.556, 8.116, 13.778], [6.736, 7.377, 5.192], [2.33, 2.233, 17.22], [4.384, 8.617, 5.154], [4.37, 9.854, 7.7], [8.634, 5.853, 11.809], [9.989, 3.527, 10.35], [4.309, 9.621, 14.445], [8.979, 3.137, 5.729], [1.014, 8.31, 14.542], [10.008, 3.449, 8.764], [5.874, 1.433, 12.153], [1.261, 0.31, 15.476], [3.551, 2.197, 22.093], [4.335, 2.515, 16.321], [8.794, 0.786, 21.608], [3.553, 0.825, 23.568], [1.804, 3.315, 21.791], [5.398, 6.171, 18.366], [0.052, 2.201, 22.089], [7.813, 8.613, 15.598], [8.82, 5.094, 19.563], [7.06, 7.896, 19.974], [5.3, 0.787, 21.607], [3.549, 6.085, 23.538], [10.255, 1.46, 17.394], [8.62, 6.526, 18.158], [7.802, 1.428, 15.923], [1.806, 8.572, 21.779], [5.188, 4.622, 19.566], [5.269, 0.839, 17.282], [7.052, 3.646, 23.612], [1.88, -0.18, 17.845], [3.548, 3.643, 23.614], [0.054, 7.455, 22.06], [5.3, 4.793, 23.177], [8.8, 3.312, 21.797], [5.734, 2.668, 14.908], [3.557, 8.881, 23.598], [8.804, -0.469, 23.185], [1.768, 6.167, 19.423], [5.299, 3.313, 21.801], [0.054, 3.646, 23.606], [7.054, 7.452, 22.064], [1.889, 8.628, 16.358], [0.051, 6.085, 23.531], [5.297, 6.04, 21.585], [1.832, 6.372, 12.828], [9.031, 1.1, 19.387], [5.309, 8.57, 21.782], [1.804, 6.045, 21.581], [1.968, 7.845, 18.174], [2.795, 6.756, 15.807], [7.049, 0.827, 23.569], [0.056, 8.883, 23.598], [0.053, 0.826, 23.558], [9.344, 8.482, 18.504], [3.556, 7.453, 22.061], [7.049, 6.086, 23.54], [5.144, 1.182, 19.321], [3.537, 2.057, 20.036], [7.052, 1.596, 19.907], [7.788, 3.252, 13.12], [8.796, 6.042, 21.582], [7.058, 8.882, 23.603], [3.194, 4.77, 19.807], [5.888, 8.507, 17.403], [0.204, 7.504, 19.925], [1.803, 4.793, 23.17], [7.064, 4.506, 20.119], [7.049, 2.199, 22.094], [10.384, -0.559, 19.526], [7.068, 5.301, 12.892], [8.801, 4.793, 23.172], [8.781, 3.214, 18.441], [8.428, 0.623, 13.527], [5.306, -0.469, 23.186], [1.807, 0.789, 21.606], [6.747, -0.417, 16.543], [8.804, 8.57, 21.78], [1.807, -0.469, 23.183], [5.276, 9.475, 11.722], [2.002, 9.335, 19.61], [5.28, 8.054, 19.234], [3.364, 7.526, 20.034], [10.283, 5.904, 14.428], [0.472, 3.892, 12.801], [9.92, 7.898, 12.785], [1.712, 5.052, 17.63], [7.788, 4.454, 16.279], [0.088, 2.086, 20.06], [6.855, 1.719, 13.751], [5.08, 3.11, 18.271], [0.29, 4.783, 19.746], [1.145, 5.067, 10.952], [5.378, 4.834, 11.948], [9.762, 2.008, 12.076], [3.895, 5.882, 13.918], [4.026, 4.543, 16.168], [1.78, 3.138, 19.237], [6.859, 6.561, 16.524], [10.289, 8.779, 16.804], [9.54, 9.486, 14.614], [8.089, -0.397, 18.162], [10.148, 3.355, 15.295], [3.172, -0.2, 13.512], [8.748, 2.969, 16.556]]}, "run_times": ["melt and quench of 2 cells with the learned potential PET-MAD, 64 runs (166 atoms): 2,129 to 5,341 s each on 4 vCPUs (AMD EPYC, Intel Xeon).", "r²SCAN relaxation, 128 runs (166 atoms): 112 to 781 s each on 16 vCPUs (AMD EPYC, Intel Xeon).", "HSE06 single point, 4 runs (166 atoms): 390 to 720 s each on 16 vCPUs (AMD EPYC, Intel Xeon)."]}